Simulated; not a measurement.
{"formula": "SrBi2O6", "space_group": "P-31m", "property": "point defect", "of": {"defect": "interstitial H"}, "method": {"name": "DD-RSH-CAM supercell at one k-point, with the atoms held where r²SCAN left them after a search in PBEsol, and corrected for its size", "program": "VASP 6.6.1, with our DFT code for the band gap and the permittivities, and pydefect 0.10.1 for the correction", "known_error": "Hydrogen's levels were 0.13 eV from measured ones on average in eight semiconductors."}, "notes": ["Charges from +1 to −1 were calculated, in a supercell of 54 atoms whose images lie 9.6 Å apart. There, at one mean-value k-point, away from Γ, VASP relaxed ten defect structures with PBEsol, and then, with r²SCAN, the best at each charge that the defect held. A relaxation stops, often at its first step in the second functional, once it is predicted to gain under 4 meV more in the first or 8 meV in the second, and that gain is counted. One that runs out of steps may have up to 50 meV left. The size correction (after Kumagai and Oba) uses a static permittivity of 7.7 to 12.4 by axis.", "Only its likeliest places were calculated, so a lower one may have been missed. Only the nearest neighbours are listed, so longer bonds may be left out.", "In our tests on nine oxides of Zn, Cd or main-group metals, DD-RSH-CAM's gap was always wider than the measured one, by 0.7 eV on average. So this gap may be too wide, and levels may lie nearer one edge or both than is given.", "The remaining notes are on the crystal's structure and ground state.", "The gap in r²SCAN is typically 20 to 30% too narrow, by our tests."], "caution": "Some of these results are doubtful; see the notes after them.", "values": {"host_band_gap_eV": 4.07, "stable_charges": [1, 0], "further_charges_may_be_stable": true, "transition_levels": [{"charges": "+1/0", "above_valence_band_eV": null, "below_conduction_band_eV": null}]}, "structure": {"cell": {"a": 5.571, "c": 5.369}, "sites": [["Sr", "1a", 0, 0, 0], ["Bi", "2d", "1/3", "2/3", 0.5], ["O", "6k", 0.3706, 0, 0.2831]], "relaxed_in": "r²SCAN", "starting_structure": "a measured one from the Crystallography Open Database"}, "ground_state": {"method": "r²SCAN", "program": "our DFT code", "energy_above_hull_meV_per_atom": 21, "magnetic_order": "none"}, "notes_on_the_results": {"notes": ["VASP then ran DD-RSH-CAM on three of the defect's structures and on the perfect cell, with the atoms held. Those are the states that were stable in r²SCAN or might become so, and the hybrid hasn't tested any other charge. The valence-band top is the perfect cell's highest level, moved by r²SCAN's step from its k-point to the true top, and the gap of 4.1 eV is DD-RSH-CAM's by our DFT code. These values leave out spin–orbit coupling, which widens the ground state's gap by 0.04 eV. DD-RSH-CAM's share of exact exchange falls from 100% at short range to 25% at long range, which is the inverse of the crystal's electronic permittivity, and is half way between at 0.4 Å.", "As the Fermi level rises through the gap, the defect's charge goes from +1 to 0. (+1/0) isn't settled: at a charge of 0, the search for a trapped electron found only one that has at most a quarter of its orbital on any one atom, and whose depth this method can't give. Such a carrier can still be a small polaron that one atom shares with its neighbours. By r²SCAN or r²SCAN+rVV10, with the self-interaction taken out, most that we examined had over two thirds of their orbital on seven atoms. It isn't known whether the defect can turn negative.", "Counting from the valence-band top, the study from r²SCAN's energies, in HSE06's gap of 2.8 eV, has (+1/0) not settled.", "At a charge of +1, it has 1 O at 1.02 Å.", "These further numbers aren't settled. By DD-RSH-CAM's own states, at +1, 0 and −1, (+1/0) lies 0.01 eV inside the conduction band. The energy of an electron in a wide orbital depends on the cell. At its one k-point, the perfect crystal's lowest empty level lies 0.51 eV above the conduction-band bottom, and the electron gains up to 0.46 eV by exchange with itself.", "The remaining notes are on the crystal's structure and ground state.", "Learned potentials relaxed some other structures of this formula and put them higher, and DFT didn't calculate them, so one may still be lower."]}, "run_times": {"this_property": ["Our DFT code, r²SCAN DFPT permittivity and Born charges with their ground state (9 atoms, 5×5×5 k-mesh, further k-points of its own for the field's response): 9 s on 16 vCPUs (AMD EPYC).", "Our DFT code, RPA@r²SCAN dielectric matrix at one q-point with its ground state (9 atoms, 3 k-points, 1,295 empty bands, 150 eV screening cutoff): 15 s on 16 vCPUs (AMD EPYC).", "Our DFT code, DD-RSH-CAM single point (9 atoms, 80 k-points): 16 s on 16 vCPUs (AMD EPYC).", "Our DFT code, DD-RSH-CAM's screened stand-in single point with band energies, 2 runs (9 atoms, 80 k-points, bands at 1 k-point): 23 to 29 s each on 16 vCPUs.", "Our DFT code, r²SCAN single point (9 atoms, 80 k-points): 3 s on 4 vCPUs (AMD EPYC 9R45).", "Our DFT code, HSE06 single point with band energies (9 atoms, 80 k-points, bands at 1 k-point): 21 s on 16 vCPUs (AMD EPYC).", "Our DFT code, r²SCAN single point with band energies (9 atoms, 150 k-points, bands at 4 k-points): 7 s on 4 vCPUs (AMD EPYC).", "Our DFT code, r²SCAN DFPT Γ-point phonons, permittivity and Born charges with their ground state (9 atoms, 5×5×5 k-mesh, further k-points of its own for the field's response): 19 s on 16 vCPUs (AMD EPYC).", "pydefect, finite-size charge corrections, 17 runs: 2 to 3 s each on 4 vCPUs, summing to 40 s.", "Its runs, timed or not, include those on the perfect crystal, and the semilocal search for the defect's structures."]}}